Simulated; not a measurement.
{"formula": "Ca3Ce2TiP6", "space_group": "C2/m", "property": "band gap", "method": {"name": "HSE06, without phonons or spin–orbit coupling, but for the values that name the coupling", "program": "dft", "known_error": "In our three tests on gaps that end in an empty f level, HSE06 without spin–orbit coupling lay 0 to 1.1 eV above the measured optical gap."}, "notes": ["Coordinates of k are in the reciprocal axes of the conventional cell.", "The remaining notes are on the crystal's structure and ground state.", "r²SCAN leaves the 4f electron of trivalent Ce at the Fermi level, which can make an insulator a metal. A partly filled 4f shell has several states in r²SCAN, and a calculation can end in one that is up to 0.1 eV per atom above the lowest."], "caution": "The crystal's structure or ground state is in some doubt; see the notes after the results.", "structure": {"cell": {"a": 6.932, "b": 12.014, "c": 7.009, "beta": 109.39}, "sites": [["Ca", "2a", 0, 0, 0], ["Ca", "4g", 0, 0.3305, 0], ["Ce", "4h", 0, 0.1662, 0.5], ["Ti", "2d", 0, 0.5, 0.5], ["P", "4i", 0.264, 0, 0.7243], ["P", "8j", 0.2309, 0.3438, 0.7248]], "relaxed_in": "r²SCAN", "starting_structure": "a calculated one from the Alexandria database"}, "values": {"band_gap_eV": 0.6, "gap_type": "indirect", "valence_top_at": "Γ", "conduction_bottom_at": "zone-boundary point k = (0, 1, 0)", "least_direct_gap_eV": 1.17, "least_direct_gap_at": "zone-boundary point k = (0.5, 0.5, −0.5)", "band_gap_with_spin_orbit_eV": 0.57}, "ground_state": {"method": "r²SCAN", "program": "dft", "energy_above_hull_meV_per_atom": 56, "band_gap_eV": 0.46, "magnetic_order": "none"}, "notes_on_the_results": {"notes": ["The gap with spin–orbit coupling is HSE06's, less the 0.03 eV that the coupling takes from the gap in r²SCAN on this structure.", "The remaining notes are on the crystal's structure and ground state.", "Its Ce comes out tetravalent, with no moment, which is doubtful in a compound without N, O, F or Cl: in our tests Ce was trivalent in all 30 such compounds that had a gap and a measured structure, though most of their formulas ask for that. So the real crystal, if it exists, may have moments on Ce, and then a narrower gap or none, whatever the method's usual error."]}, "run_times": {"this_property": ["HSE06 single point with band energies (12 atoms, 4×4×4 k-mesh, bands at 2 k-points): 3.9 min on 16 vCPUs (Intel Xeon).", "r²SCAN+SOC single point with band energies (12 atoms, 4×4×4 k-mesh, with a search for the band edges over many further k-points): 21 s on 16 vCPUs (Intel Xeon).", "Together these used 67 vCPU-minutes.", "Of these, the runs added for a study of the band edges with spin–orbit coupling (methods run: r²SCAN+SOC) used 5.6 vCPU-minutes.", "A calculation may also rest on runs that weren't added for it."]}}